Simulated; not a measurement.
{"formula": "La12Co6Sb", "space_group": "Im-3", "property": "plasma frequency and Fermi velocity", "method": {"name": "r²SCAN", "program": "The DFT code and BoltzTraP2 26.3.1", "known_error": "In our tests on 28 metals, its plasma frequencies missed the measured ones by 13% in the median and were mostly too high, most of all in the magnets Fe and FeSn, at 1.7 and 2.6 times the measured."}, "notes": ["BoltzTraP2 interpolated the bands from 439 irreducible k-points. The sums over the Fermi surface are at 300 K, without spin–orbit coupling. The plasma frequency is Drude's, unscreened. All electrons are taken to have one mean free path λ, which isn't calculated. Correlations that make electrons heavier are left out.", "These are the figures of the magnetic order that is given, and can change much with that order.", "The remaining notes are on the crystal's structure and ground state.", "r²SCAN puts the magnetic metals Cr, Fe and Co too low in energy beside many of their compounds, so one that has been made can seem unstable, most of all where that element is among its competing phases.", "r²SCAN can give a metal moments that are too large, or that the real one lacks, and can choose the wrong order."], "caution": "The crystal's structure or ground state is in some doubt; see the notes after the results.", "values": {"plasma_frequency_eV": 1.92, "rms_fermi_velocity_1e5_m_per_s": 2.54, "resistivity_times_mean_free_path_1e-16_ohm_m2": 36.3, "spin_polarisation_of_current_percent": 8}, "structure": {"cell": {"a": 10.201}, "sites": [["La", "24g", 0, 0.1929, 0.3117], ["Co", "12e", 0.1114, 0, 0.5], ["Sb", "2a", 0, 0, 0]], "relaxed_in": "r²SCAN", "starting_structure": "a calculated one from the Alexandria database"}, "ground_state": {"method": "r²SCAN", "program": "dft", "energy_above_hull_meV_per_atom": 75, "magnetic_order": "ferrimagnetic"}, "notes_on_the_results": {"notes": ["The mean plasma frequency is 1.41 eV for the majority spin and 1.30 eV for the minority spin, which add in squares. In these sums the two spins have 0.30 and 0.31 states per eV and atom, with root-mean-square velocities of 2.66 and 2.42 × 10⁵ m/s. With one relaxation time, the current's spin polarisation is 8%, in favour of the majority spin.", "The remaining notes are on the crystal's structure and ground state.", "A non-collinear magnetic order, of which none was calculated, is likely to be lower."]}, "run_times": {"this_property": ["r²SCAN single point with band energies, 8 runs (19 atoms, 6×6×6 k-mesh, spin-polarised): from 2.0 min (bands at 95 k-points) to 3.7 min (bands at 320 k-points) on 16 vCPUs, summing to 22 min.", "BoltzTraP2, band interpolation and Boltzmann transport, 4 runs (19 atoms, 23 bands): from 5 s (46 irreducible k-points) to 8 s (439 irreducible k-points) on 4 vCPUs (AMD EPYC), summing to 23 s.", "Together these used 5.8 vCPU-hours."]}}